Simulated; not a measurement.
{"formula": "Pt3Te2", "space_group": "R32", "property": "band gap", "method": {"name": "HSE06, without phonons or spin–orbit coupling, but for the values that name the coupling", "program": "dft", "known_error": "In our tests HSE06 closed several narrow gaps, of up to 0.3 eV, and an optical one of 0.75 eV. A zero can also be false where the real crystal has a lower symmetry."}, "notes": ["The calculation keeps the crystal's symmetry, so it could miss a gap that needs orbitals or charges to order, or atoms to pair."], "values": {"band_gap_eV": 0.0, "band_gap_with_spin_orbit_eV": 0.0}, "structure": {"cell": {"a": 6.756, "c": 8.073}, "sites": [["Pt", "9d", 0.2444, 0, 0], ["Te", "6c", 0, 0, 0.2677]], "relaxed_in": "r²SCAN", "starting_structure": "a calculated one from the Alexandria database"}, "ground_state": {"method": "r²SCAN", "program": "dft", "energy_above_hull_meV_per_atom": 42, "band_gap_eV": 0.0, "band_gap_with_spin_orbit_eV": 0.0, "magnetic_order": "none"}, "notes_on_the_results": {"notes": ["When HSE06 is made self-consistent with spin–orbit coupling, there is still no gap."]}, "run_times": {"this_property": ["HSE06 single point with band energies (5 atoms, 128 k-points, bands at 3 k-points): 43 s on 16 vCPUs (AMD EPYC).", "HSE06 single point (5 atoms, 128 k-points): 9 s on 16 vCPUs (AMD EPYC).", "r²SCAN+SOC single point with band energies (5 atoms, 256 k-points, with a search for the band edges over many further k-points): 15 s on 16 vCPUs (AMD EPYC).", "HSE06+SOC single point with band energies (5 atoms, 128 k-points, bands at 2 k-points): 2.3 min on 16 vCPUs (AMD EPYC).", "Together these used 55 vCPU-minutes."]}}